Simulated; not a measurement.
{"formula": "CaPtSi2", "space_group": "Cmcm", "property": "relaxed structure and formation energy", "method": {"name": "r²SCAN", "program": "dft", "known_error": "On alloys and other crystals with few anions or none in our tests, it missed measured formation enthalpies by 0.05 eV per atom and volumes by 1.5% on average. Its competing phases and elements may have used any of our builds. Put on one zero, their energies agreed within 0.13 meV per atom in nine of ten, but about one magnetic run in fifty ended in another state."}, "notes": ["A learned potential took the relaxation's first steps, and DFT finished it. No distortion of lower symmetry was looked for, except any that an order of spins or orbitals brings, so the crystal may be unstable against one.", "The values with spin–orbit coupling rest on a further run, with no atom moved. All the others leave it out.", "The hull is built from a list of measured and predicted phases of these elements, in the same method. Most of those were relaxed by a learned potential and then loosely by DFT, which in a few left the potential's cell as it was.", "In our tests the cohesive energies of 22 transition metals missed by 0.4 eV per atom on average, and a compound carries its elements' errors in proportion.", "The states at the Fermi level are averaged over about 0.1 eV.", "A label such as Ca1 counts that element's sites, in the structure's order.", "The formation energy is relative to fcc Ca, fcc Pt and diamond Si."], "values": {"formation_energy_eV_per_atom": -0.839, "energy_above_hull_meV_per_atom": 29, "cohesive_energy_eV_per_atom": 5.11, "band_gap_eV": 0.0, "states_at_fermi_level_per_eV_per_atom": 0.29, "unenhanced_sommerfeld_coefficient_mJ_per_K2_per_mol_of_atoms": 0.69, "density_g_per_cm3": 6.67, "volume_Å3_per_atom": 18.14, "magnetic_order": "none", "formation_energy_with_spin_orbit_eV_per_atom": -0.834, "band_gap_with_spin_orbit_eV": 0.0, "states_at_fermi_level_with_spin_orbit_per_eV_per_atom": 0.3, "dimensions_of_bonding": 3, "is_polar": false, "nearest_neighbours_Å": {"Si–Si": 2.35, "Pt–Si": 2.39, "Ca–Si": 2.96}, "neighbours": {"Ca1": "10 Si (2 at 3.16, 4 at 3.24 and 4 at 3.31 Å), 4 Pt at 3.17 Å and 2 Ca at 3.76 Å", "Ca2": "9 Si at 2.96 to 3.39 Å, 6 Pt (4 at 3.16 and 2 at 3.19 Å) and 2 Ca at 3.76 Å", "Pt": "5 Si at 2.39 to 2.57 Å and 5 Ca (2 at 3.16, 2 at 3.17 and 1 at 3.19 Å)", "Si1": "1 Si at 2.35 Å, 2 Pt at 2.39 Å and 5 Ca (4 at 3.31 and 1 at 3.39 Å) [4 more Si at 3.06 Å]", "Si2": "1 Si at 2.35 Å, 2 Pt at 2.49 Å and 6 Ca (2 at 2.96 and 4 at 3.24 Å)", "Si3": "3 Pt (2 at 2.46 and 1 at 2.57 Å), 1 Si at 2.50 Å and 4 Ca (2 at 2.99, 1 at 3.06 and 1 at 3.16 Å) [2 more Si at 3.06 Å]"}, "shortest_distances_of_other_pairs_Å": {"Pt–Pt": 3.8}, "lowest_mixture_of_other_formulas": [{"formula": "Ca2Pt3Si5", "space_group": "Ibam", "share_of_atoms": 0.625, "formation_energy_eV_per_atom": -0.881, "structure_is_from": "the Materials Project"}, {"formula": "Ca2PtSi3", "space_group": "P6/mmm", "share_of_atoms": 0.375, "formation_energy_eV_per_atom": -0.848, "structure_is_by_analogy": true}], "energy_above_that_mixture_meV_per_atom": 29}, "structure": {"cell": {"a": 4.342, "b": 15.502, "c": 8.625}, "sites": [["Ca", "4a", 0, 0, 0], ["Ca", "4c", 0, 0.199, 0.25], ["Pt", "8f", 0, 0.3507, 0.4994], ["Si", "4c", 0, 0.4179, 0.25], ["Si", "4c", 0, 0.5695, 0.25], ["Si", "8f", 0, 0.1955, 0.6052]], "relaxed_in": "r²SCAN", "before_relaxation": {"source": "a calculated one from the Alexandria database", "space_group": "Cmcm", "cell": {"a": 4.357, "b": 15.582, "c": 8.672}, "sites": [["Ca", "4a", 0, 0, 0], ["Ca", "4c", 0, 0.199, 0.25], ["Pt", "8f", 0, 0.3509, 0.5001], ["Si", "4c", 0, 0.4182, 0.25], ["Si", "4c", 0, 0.5698, 0.25], ["Si", "8f", 0, 0.1962, 0.6059]]}}, "notes_on_the_results": {"notes": ["Another structure of this formula, one from OQMD in space group Cmcm too but with its atoms arranged differently, lies 19 meV per atom below the crystal. That structure has a formation energy of −0.858 eV per atom and 18.6 Å³ per atom, and is listed with 8 atoms in its primitive cell. On its own mesh of k-points, that structure's gap is zero in r²SCAN.", "No moments survive from a start with parallel spins.", "Its electrons could fill whole bands, but these overlap the next by at least 1.79 eV."]}, "run_times": {"relaxation_and_ground_state": ["The learned potential PET-MAD, first guess at the structure, which DFT may not use (16 atoms): 11 s on 4 vCPUs (AMD EPYC).", "r²SCAN single point, 2 runs (16 atoms): 15 s (108 k-points, light settings) and 16 s (40 k-points, spin-polarised) on 4 vCPUs (Intel Xeon).", "r²SCAN single point, 2 runs (16 atoms): 7 s (108 k-points, spin-polarised, light settings) and 9 s (288 k-points) on 16 vCPUs (AMD EPYC).", "r²SCAN relaxation (16 atoms, 144 k-points, 6 steps): 14 s on 16 vCPUs (AMD EPYC).", "r²SCAN single point with band energies (16 atoms, 162 k-points, bands at 166 k-points): 17 s on 16 vCPUs (AMD EPYC).", "r²SCAN single point with density of states (16 atoms, 80 k-points, 640-point k-mesh for the density of states): 15 s on 16 vCPUs (AMD EPYC).", "r²SCAN+SOC single point with density of states (16 atoms, 80 k-points, 640-point k-mesh for the density of states): 45 s on 16 vCPUs (AMD EPYC).", "Together these used 31 vCPU-minutes."]}}